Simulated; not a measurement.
{"formula": "Ba2GeF8", "space_group": "C2/m", "property": "elastic stiffness", "method": {"name": "r²SCAN, from the stresses under small strains with the atoms relaxed, at 0 K", "program": "dft", "known_error": "In our tests of r²SCAN on semiconductors and insulators without moments, the bulk modulus was typically 6% from the measured one (167 crystals), and the shear modulus 4%, mostly too high (57)."}, "notes": ["The remaining notes are on the crystal's structure and ground state.", "The gap of a halide in r²SCAN is typically 25 to 35% too narrow, by our tests."], "caution": "Some of these results are doubtful; see the notes after them.", "values": {"bulk_modulus_GPa": null, "shear_modulus_GPa": null, "young_modulus_GPa": null, "poisson_ratio": null, "elastically_stable": null, "elastic_constants_GPa": null, "density_g_per_cm3": 4.94}, "structure": {"cell": {"a": 6.27, "b": 15.02, "c": 4.662, "beta": 130.12}, "sites": [["Ba", "4g", 0, 0.339, 0], ["Ge", "2a", 0, 0, 0], ["F", "4h", 0, 0.2421, 0.5], ["F", "4i", 0.2245, 0, 0.8837], ["F", "8j", 0.2138, 0.0869, 0.3311]], "relaxed_in": "r²SCAN", "starting_structure": "a calculated one from the Alexandria database"}, "ground_state": {"method": "r²SCAN", "program": "dft", "energy_above_hull_meV_per_atom": 19, "magnetic_order": "none"}, "notes_on_the_results": {"notes": ["A strain of about 1% moves atoms by up to 0.38 Å, too far for the stresses to be taken as linear in it, so there are no reliable elastic constants. The crystal is very soft along that motion, or unstable. Atoms of the site F3, counting that element's sites in the structure's order, move furthest, one of them roughly along [2−12], under the strain ε₂ = −1%, ε₄ = +1.5% (x along a and y in the plane of a and b).", "A linear fit to the stresses all the same gives, in GPa, C₁₁ = 66.8, C₁₂ = 33.8, C₁₃ = 33.4, C₂₂ = 43.2, C₂₃ = 37.6, C₃₃ = 151, C₄₄ = −3.4, C₅₅ = 20.9, C₆₆ = −38.3, C₁₅ = 6.4, C₂₅ = −0.9, C₃₅ = −5.1, C₄₆ = −44.6 (atoms relaxed under strains of about 1%, x along a and y in the plane of a and b). By those the crystal would be mechanically unstable. These numbers may be far off, and don't count as results."]}, "run_times": {"this_property": ["r²SCAN relaxation in a fixed cell for the elastic constants, 8 runs (11 atoms, 112 k-points): from 10 s (4 steps) to 20 s (7 steps) on 16 vCPUs (AMD EPYC), summing to 1.8 min."]}}